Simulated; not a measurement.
{"formula": "Sc5As2P2", "space_group": "Cmce", "property": "electric field gradients and quadrupole couplings", "method": {"name": "r²SCAN", "program": "dft", "known_error": "In our tests on 74 crystals, none a known magnet or with a U, 83 quadrupole couplings lay typically 10% from the measured ones, but small ones can be far off, and in four salts with nearly degenerate d orbitals Fe's Mössbauer splittings were mostly 1.6 to 3 times too large."}, "notes": ["The gradients are for atoms at rest. Vzz is the tensor's principal value of largest size. A coupling is the size of eQVzz/h, for the isotope's tabulated quadrupole moment Q (Stone, IAEA, INDC(NDS)-0833, 2021). A site's number counts its element's sites in the structure's order.", "The gradients are those of the magnetic state, whose order, uneven filling of the orbitals or slight distortion can give a site a gradient or an asymmetry that the structure's symmetry forbids. Where it makes a site's atoms differ, the largest is given. An NQR line leaves out the hyperfine field of that order, which would split it."], "caution": "Some of these results are doubtful; see the notes after them.", "structure": {"cell": {"a": 13.343, "b": 7.132, "c": 7.14}, "sites": [["Sc", "4a", 0, 0, 0], ["Sc", "16g", 0.132, 0.1586, 0.3416], ["As", "8d", 0.2014, 0, 0], ["P", "8f", 0, 0.1455, 0.6435]], "relaxed_in": "r²SCAN", "starting_structure": "a calculated one from the Alexandria database"}, "values": {"sites": {"Sc1": {"Vzz_1e21_V_per_m2": -1.11, "asymmetry": 0.37, "isotope": "45Sc", "quadrupole_coupling_size_MHz": 5.89, "highest_NQR_line_MHz": 1.24}, "Sc2": {"Vzz_1e21_V_per_m2": -2.06, "asymmetry": 0.56, "isotope": "45Sc", "quadrupole_coupling_size_MHz": 11.0, "highest_NQR_line_MHz": 2.27}, "As": {"Vzz_1e21_V_per_m2": -3.96, "asymmetry": 0.57, "Vzz_axis": "along a (towards a neighbouring Sc)", "isotope": "75As", "quadrupole_coupling_size_MHz": 29.8, "highest_NQR_line_MHz": 15.7}, "P": {"Vzz_1e21_V_per_m2": 1.03, "asymmetry": 0.1}}}, "ground_state": {"method": "r²SCAN", "program": "dft", "energy_above_hull_meV_per_atom": 62, "magnetic_order": "ferromagnetic"}, "notes_on_the_results": {"notes": ["By Löwdin's projections, As's p orbital along the axis of Vzz holds 1.40 electrons, and the two across it 1.38 each on average. These counts move charge from anions to cations, so they compare only between sites with like neighbours, and to about 0.03 electron. In our tests an imbalance of under 0.2 electron followed the gradient poorly.", "At Sc1, Sc2 and P, a coarser mesh of k-points may change the gradient by up to a quarter, or by 0.04 × 10²¹ V/m² where it is small.", "The remaining notes are on the crystal's structure and ground state.", "DFT often gives a metal weak moments that the real one lacks, so this one's may not be real."]}, "run_times": {"this_property": ["r²SCAN single point with electric field gradients, 2 runs (18 atoms, spin-polarised): 32 s (300 k-points) and 51 s (640 k-points) on 16 vCPUs (AMD EPYC).", "r²SCAN single point (18 atoms, 300 k-points, spin-polarised): 47 s on 16 vCPUs (AMD EPYC).", "Together these used 35 vCPU-minutes."]}}